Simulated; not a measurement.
{"formula": "Ta5Ga3B", "space_group": "P6_3/mcm", "property": "optical response and colour of a metal", "method": {"name": "r²SCAN", "program": "dft", "known_error": "In our tests on 21 metals, its reflectance near 633 nm missed the measured one by 4 percentage points in the median, but by 19 to 28 in copper, TiN and AuAl₂, and in an earlier test by 38 in VN."}, "notes": ["The spectrum is that of independent particles, without local fields or spin–orbit coupling. The free electrons' damping isn't calculated, but taken as 0.1 eV. The transitions between bands are smeared by 0.1 eV, and their lifetimes, which would smooth peaks and dips, are left out.", "A reflectance is a flat surface's at normal incidence, and the colour is that of its mirror reflection in daylight. They and ε are means over polarisations. The film is free-standing and has that mean ε, and the sunlight is AM1.5G. The sphere is far smaller than the wavelength, and a value for a range is a mean over photon energy.", "The lowest plasmon is taken as the first energy at which ε₁ rises through zero with an ε₂ under 2, or under 5 if that zero is sharp. The strongest peak of energy loss can lie far higher. Over 8 eV ε₁ often grazes zero, so the plasmon can be many eV wide, and another zero could have counted. Its energy hasn't been tested against measurement."], "structure": {"cell": {"a": 7.733, "c": 5.308}, "sites": [["Ta", "4d", "1/3", "2/3", 0], ["Ta", "6g", 0.2431, 0, 0.25], ["Ga", "6g", 0.5982, 0, 0.25], ["B", "2b", 0, 0, 0]], "relaxed_in": "r²SCAN", "starting_structure": "a calculated one from the Materials Project"}, "values": {"unscreened_plasma_energy_of_free_electrons_eV": 2.86, "least_unscreened_plasma_energy_over_polarisations_eV": 2.55, "polarisation_of_plasmon_and_onset": "along c", "lowest_plasmon_eV": 19.96, "interband_onset_eV": null, "reflectance_percent": {"450 nm": 51, "550 nm": 53, "633 nm": 52, "650 nm": 52}, "permittivity_at_633_nm": {"ε1": 6.7, "ε2": 23}, "interband_ε2": {"0.5 eV": 71, "0.75 eV": 41, "1 eV": 30, "1.25 eV": 23, "1.5 eV": 24, "2 eV": 22, "3 eV": 15, "5 eV": 12}, "colour_CIELAB": {"L*": 78, "a*": -3, "b*": 2, "C*": 3}, "sunlight_absorbed_by_an_opaque_piece_percent": 46, "daylight_through_a_10_nm_film_percent": 19, "width_of_hyperbolic_range_eV": 0.0, "absorption_of_a_small_sphere_in_water_um2_per_um3": {"400 to 700 nm": 12, "700 to 1350 nm": 4.7}, "mean_interband_ε2_from_800_to_2500_nm": 34}, "ground_state": {"method": "r²SCAN", "program": "dft", "energy_above_hull_meV_per_atom": 0, "magnetic_order": "none"}, "notes_on_the_results": {"notes": ["The free electrons' plasma energy is 2.86 eV (2.6 across c and 3.4 along c). The plasmon is given for light polarised along c, where the crystal conducts best. That polarisation's ε₁ first rises through zero at 1.06 eV, but with an ε₂ of 29 that is too damped to count as a plasmon. The lowest zero that is sharp, or has little loss, is the plasmon at 19.96 eV.", "Up to 8 eV, the mean ε₂ of the transitions between bands has a local peak of 12 at 6.8 eV. For light polarised along c, the ε₂ of the transitions between bands is already over 1 at 0.3 eV, the lowest energy that is looked at, so no onset is given. A clear window, in which it stays under 1 just above the plasmon, is looked for only where the plasmon lies under 5 eV.", "At 633 nm, depending on the polarisation, it reflects 49% across c and 58% along c, a contrast of 8 points by the unrounded values.", "The absorption of a small sphere of it in water has no strong, clear peak between 0.5 and 5 eV, but rises to 39 μm² per μm³ by 5 eV. The sphere's plasmon needs ε₁ near −3.5 and a small ε₂.", "From 2.77 eV to 3.75 eV, ε₁ is negative for one polarisation and positive for another, and that is the widest of several such stretches. But to count as hyperbolic it has to be larger in size than ε₂ in both, and no such range is 0.05 eV wide. Within that stretch it comes nearest at 3.35 eV, where ε is 2.8 + 13i across c and −3.1 + 15i along c."]}, "run_times": {"this_property": ["r²SCAN single point with independent-particle optics (18 atoms, 288 k-points, 242 bands, k·p interpolation between the k-points): 2.5 min on 4 vCPUs (AMD EPYC 9R45)."]}}